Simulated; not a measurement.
{"formula": "NbCrPd6", "space_group": "P4/mmm", "property": "Bader charges", "method": {"name": "r²SCAN, with Bader's analysis of the density", "program": "our DFT code", "known_error": "In our tests on over 100 crystals, our DFT code's and VASP's mean charges of an element differed by 0.01 e in the median, and by about 0.3 e at most, in perchlorates, where our DFT code's match a calculation with all the electrons."}, "notes": ["A Bader charge is not an oxidation state: in a salt it's usually smaller, and in an alloy it also counts how the atoms share the space.", "Our own script averages the atoms' charges, and gives any maximum of the density on a bond between two like atoms of a non-metal or metalloid to those atoms.", "Electrons between the atoms, as in an electride, count as an atom's unless the density has a maximum there.", "The remaining notes are on the crystal's structure and ground state.", "r²SCAN can give a metal moments that are too large, or that the real one lacks, and can choose the wrong order."], "values": {"mean_charges_e": {"Nb": 1.55, "Cr": 0.94, "Pd": -0.42}, "mean_basin_volumes_Å3": {"Nb": 12.5, "Cr": 11.3, "Pd": 16.2}}, "structure": {"cell": {"a": 3.925, "c": 7.833}, "sites": [["Nb", "1a", 0, 0, 0], ["Cr", "1b", 0, 0, 0.5], ["Pd", "1c", 0.5, 0.5, 0], ["Pd", "1d", 0.5, 0.5, 0.5], ["Pd", "4i", 0, 0.5, 0.2452]], "relaxed_in": "r²SCAN", "starting_structure": "a calculated one from the Alexandria database"}, "ground_state": {"method": "r²SCAN", "program": "our DFT code", "energy_above_hull_meV_per_atom": 0, "magnetic_order": "antiferromagnetic"}, "run_times": {"this_property": ["Our DFT code, r²SCAN single point with Bader charges (16 atoms, 400 k-points, spin-polarised): 36 s on 16 vCPUs (AMD EPYC)."]}}